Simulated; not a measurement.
{"formula": "Ba2Cd2Sb3", "space_group": "C2/m", "property": "phonon spectrum", "method": {"name": "harmonic phonons by finite displacements in r²SCAN+rVV10", "program": "The DFT code for the forces and phonopy 4.13 for the interpolation, with our own scripts for the force constants and sums", "known_error": "In our tests of r²SCAN on insulators without moments, the highest optical frequency at Γ, without any longitudinal shift, was typically 1.3% from the measured one (91 crystals) and the entropy at 298 K 1.2% (62), with nine in ten within about 6 and 4%, but one soft polar mode was 30% too low."}, "notes": ["The force constants are from frozen waves at 6 distinct wavevectors, on a superlattice that is at least 9 Å across.", "The band gap in r²SCAN+rVV10 is too small for Born charges, so the LO–TO splitting is left out near Γ, and the top of each band of modes may be too low. So may the highest frequency, and any gap between the bands may be too wide or not be real.", "On a superlattice under 10 Å across the displacements may be off by 5% or more, since it has few of the long waves on which they rest.", "The sums over the modes are given whether or not the crystal survives to each temperature, and leave out anharmonicity and thermal expansion.", "An instability between the calculated wavevectors could be missed, as could a weak one to a uniform strain.", "The Debye temperature is that of a Debye spectrum with the same mean frequency, and can lie far from the usual one, which rests on the sound waves.", "The dispersion's lines are in the reciprocal axes of the conventional cell, and run from Γ up to the wave that doubles the primitive cell. A point with * is interpolated, which is least sure for the lowest branches, and can make a real mode imaginary. On a superlattice under 10 Å across, a low mode with * can be off by half or more, as one was in our test of HfVGe. Without the LO–TO splitting, its longitudinal modes may be too low at ζ = 0, and any interpolated point is less sure.", "Wavevectors q are in the reciprocal axes of the conventional cell.", "The values leave out spin–orbit coupling."], "caution": "Some of these results are doubtful; see the notes after them.", "values": {"has_imaginary_modes": false, "highest_frequency_cm-1": 177, "optical_frequencies_at_gamma_cm-1": [40, 41, 42, 51, 52, 55, 60, 62, 63, 65, 67, 71, 71, 74, 78, 79, 82, 86, 88, 92, 92, 97, 99, 105, 109, 110, 112, 121, 126, 126, 128, 128, 132, 136, 143, 143, 146, 147, 177], "frequencies_at_zone_boundary_cm-1": {"q = (0, 0, 1/2)": [28, 29, 30, 33, 43, 46, 48, 50, 52, 55, 55, 56, 61, 65, 70, 73, 76, 81, 81, 82, 83, 87, 91, 95, 99, 105, 108, 111, 115, 118, 120, 125, 127, 127, 130, 133, 135, 143, 143, 145, 153, 176], "q = (1, 0, 1/2)": [29, 30, 33, 34, 41, 45, 47, 50, 52, 58, 62, 62, 63, 65, 69, 76, 76, 77, 80, 81, 82, 89, 90, 94, 96, 100, 107, 110, 114, 119, 120, 126, 126, 128, 128, 137, 143, 143, 144, 145, 149, 177], "q = (1, 0, 0)": [33, 34, 34, 36, 41, 42, 45, 46, 56, 58, 58, 60, 63, 65, 68, 79, 80, 82, 84, 85, 86, 86, 86, 90, 94, 96, 104, 112, 113, 116, 125, 126, 127, 127, 128, 137, 139, 143, 143, 147, 150, 176], "q = (1/2, 1/2, 1/2)": [36, 44, 49, 50, 50, 56, 57, 62, 63, 65, 66, 70, 72, 72, 74, 76, 76, 79, 79, 84, 85, 92, 97, 103, 104, 106, 108, 109, 110, 118, 119, 122, 124, 131, 133, 134, 135, 140, 141, 143, 147, 174], "q = (1/2, 1/2, 0)": [40, 45, 46, 49, 49, 56, 56, 61, 62, 65, 68, 70, 70, 74, 75, 75, 76, 81, 81, 82, 84, 94, 98, 99, 102, 106, 106, 109, 112, 119, 119, 121, 124, 130, 134, 134, 135, 139, 141, 144, 147, 174]}, "dispersion_cm-1": {"(ζ, 0, 0)": {"ζ = 0": [0, 0, 0, 40, 41, 42, 51, 53, 55, 61, 62, 63, 65, 67, 71, 71, 74, 78, 79, 83, 86, 88, 92, 92, 97, 99, 105, 109, 110, 112, 121, 126, 126, 128, 128, 132, 136, 143, 143, 146, 147, 177], "ζ = 1/2*": [20, 20, 34, 38, 41, 42, 45, 49, 55, 56, 57, 60, 63, 67, 70, 78, 79, 79, 80, 82, 83, 88, 90, 95, 96, 101, 102, 111, 113, 115, 121, 126, 126, 128, 129, 134, 136, 143, 143, 146, 149, 176], "ζ = 1": [33, 34, 34, 36, 41, 42, 45, 46, 56, 58, 58, 60, 63, 65, 68, 79, 80, 82, 84, 85, 86, 86, 86, 90, 94, 96, 104, 112, 113, 116, 125, 126, 127, 127, 128, 137, 139, 143, 143, 147, 150, 176]}, "(0, ζ, 0)": {"ζ = 0": [0, 0, 0, 40, 41, 42, 51, 53, 55, 61, 62, 63, 65, 67, 71, 71, 74, 78, 79, 83, 86, 88, 92, 92, 97, 99, 105, 109, 110, 112, 121, 126, 126, 128, 128, 132, 136, 143, 143, 146, 147, 177], "ζ = 1/2*": [36, 45, 47, 47, 53, 55, 57, 62, 62, 65, 67, 68, 71, 72, 76, 76, 78, 79, 80, 82, 85, 92, 100, 101, 102, 103, 108, 110, 111, 119, 119, 122, 123, 131, 133, 135, 135, 139, 142, 143, 147, 174], "ζ = 1": [33, 34, 34, 36, 41, 42, 45, 46, 56, 58, 58, 60, 63, 65, 68, 79, 80, 82, 84, 85, 86, 86, 86, 90, 94, 96, 104, 112, 113, 116, 125, 126, 127, 127, 128, 137, 139, 143, 143, 147, 150, 176]}, "(0, 0, ζ)": {"ζ = 0": [0, 0, 0, 40, 41, 42, 51, 53, 55, 61, 62, 63, 65, 67, 71, 71, 74, 78, 79, 83, 86, 88, 92, 92, 97, 99, 105, 109, 110, 112, 121, 126, 126, 128, 128, 132, 136, 143, 143, 146, 147, 177], "ζ = 1/4*": [16, 17, 25, 38, 40, 43, 51, 51, 54, 57, 59, 60, 63, 68, 70, 75, 76, 76, 80, 81, 84, 87, 91, 96, 97, 102, 107, 110, 112, 117, 120, 125, 126, 128, 128, 133, 135, 143, 143, 145, 150, 177], "ζ = 1/2": [28, 29, 30, 33, 43, 46, 48, 50, 52, 55, 55, 56, 61, 65, 70, 73, 76, 81, 81, 82, 83, 87, 91, 95, 99, 105, 108, 111, 115, 118, 120, 125, 127, 127, 130, 133, 135, 143, 143, 145, 153, 176]}}, "density_of_states": {"bin_width_cm-1": 10, "percent_of_modes": [0, 0, 1, 4, 7, 9, 10, 12, 8, 7, 7, 7, 9, 7, 9, 0, 0, 2]}, "mean_frequency_cm-1": 92, "mean_frequency_by_element_cm-1": {"Ba": 81, "Cd": 88, "Sb": 103}, "debye_temperature_of_the_mean_frequency_K": 177, "widest_gap_cm-1": 21, "branch_groups": [{"branches": 41, "range_cm-1": [0, 153], "kinetic_energy_percent": {"Sb": 42, "Cd": 29, "Ba": 29}}, {"branches": 1, "range_cm-1": [174, 177], "kinetic_energy_percent": {"Sb": 97}}], "zero_point_energy_meV_per_atom": 17.2, "vibrational_free_energy_meV_per_atom": {"50 K": 16, "100 K": 7, "200 K": -25, "298 K": -68, "600 K": -247, "1000 K": -544}, "vibrational_entropy_J_per_K_mol_atoms": {"50 K": 9.3, "100 K": 22.0, "200 K": 37.8, "298 K": 47.5, "600 K": 64.8, "1000 K": 77.5}, "isochoric_heat_capacity_J_per_K_mol_atoms": {"50 K": 14.5, "100 K": 21.3, "200 K": 23.9, "298 K": 24.5, "600 K": 24.8, "1000 K": 24.9}, "isochoric_specific_heat_at_298_K_J_per_g_K": 0.198, "mean_on_site_force_constant_N_per_m": {"Ba": 59, "Cd": 60, "Sb": 86}, "rms_displacement_along_one_axis_at_298_K_Å": {"Ba": 0.111, "Cd": 0.125, "Sb": 0.107}, "rms_displacement_along_one_axis_at_0_K_Å": {"Ba": 0.041, "Cd": 0.046, "Sb": 0.041}, "rms_displacement_by_axis_at_298_K_Å": {"Ba": {"a": 0.113, "b": 0.108, "c": 0.105}, "Cd": {"a": 0.128, "b": 0.12, "c": 0.122}, "Sb": {"a": 0.108, "b": 0.107, "c": 0.104}}}, "structure": {"cell": {"a": 18.131, "b": 4.846, "c": 13.45, "beta": 126.84}, "sites": [["Ba", "4i", 0.1018, 0, 0.4439], ["Ba", "4i", 0.2359, 0, 0.8372], ["Cd", "4i", 0.0908, 0, 0.1529], ["Cd", "4i", 0.4581, 0, 0.1897], ["Sb", "4i", 0.1126, 0, 0.9572], ["Sb", "4i", 0.3454, 0, 0.6971], ["Sb", "4i", 0.4193, 0, 0.375]], "relaxed_in": "r²SCAN+rVV10", "starting_structure": "a measured one from the Crystallography Open Database"}, "ground_state": {"method": "r²SCAN+rVV10", "program": "dft", "energy_above_hull_meV_per_atom": 0, "magnetic_order": "none"}, "notes_on_the_results": {"notes": ["With so small a gap the electrons are smeared by 0.15 eV, as a metal's are, which can put some of them across it.", "The zone's boundary is listed only where a wave doubles the cell. The softest mode there has 42% of its kinetic energy on Cd, 36% on Sb and 22% on Ba, and moves the atoms mostly along a. Cd moves furthest.", "The remaining notes are on the crystal's structure and ground state.", "In r²SCAN+rVV10, a gap as narrow as this crystal's is often half the real one, or less."]}, "run_times": {"this_property": ["r²SCAN+rVV10 single point, 118 runs: from 19 s (14 atoms, 96 k-points) to 3.7 min (28 atoms, 48 k-points) on 16 vCPUs, summing to 3.3 h.", "phonopy, phonon spectrum and thermal properties from given force constants (14 atoms): 2 s on 4 vCPUs (AMD EPYC).", "phonopy, phonon density of states from given force constants (14 atoms): 2 s on 4 vCPUs (AMD EPYC).", "phonopy, phonon dispersion from given force constants (14 atoms): 2 s on 4 vCPUs (AMD EPYC).", "Together these used 53 vCPU-hours."]}}